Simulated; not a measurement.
{"formula": "NaTlCaCl6", "space_group": "P-31c", "property": "band gap", "method": {"name": "HSE06, without phonons or spin–orbit coupling, but for the values that name the coupling", "program": "dft", "known_error": "In our tests on 150 semiconductors to which it gave 1 to 4 eV, HSE06 missed the measured gap by 0.3 eV on average, and was up to about 1 eV too narrow in ionic ones."}, "notes": ["The change that spin–orbit coupling makes to the gap is from HSE06 made self-consistent with it."], "structure": {"cell": {"a": 6.785, "c": 12.031}, "sites": [["Na", "2b", 0, 0, 0], ["Tl", "2c", "1/3", "2/3", 0.25], ["Ca", "2d", "2/3", "1/3", 0.25], ["Cl", "12i", 0.0138, 0.3553, 0.1265]], "relaxed_in": "r²SCAN+rVV10", "starting_structure": "a calculated one from the Alexandria database"}, "values": {"band_gap_eV": 3.66, "gap_type": "direct", "valence_top_at": "Γ", "conduction_bottom_at": "Γ", "least_direct_gap_eV": 3.66, "band_gap_with_spin_orbit_eV": 3.67, "least_direct_gap_with_spin_orbit_eV": 3.67}, "ground_state": {"method": "r²SCAN+rVV10", "program": "dft", "energy_above_hull_meV_per_atom": 8, "band_gap_eV": 2.8, "band_gap_with_spin_orbit_eV": 2.81, "magnetic_order": "none"}, "run_times": {"this_property": ["HSE06 single point with band energies (18 atoms, 32 k-points, bands at 2 k-points): 74 s on 16 vCPUs (Intel Xeon).", "HSE06 single point (18 atoms, 12 k-points): 20 s on 16 vCPUs (Intel Xeon).", "HSE06+SOC single point (18 atoms, 12 k-points): 89 s on 16 vCPUs (Intel Xeon).", "Together these used 49 vCPU-minutes."]}}